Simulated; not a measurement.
{"formula": "Ag2ZnGa3", "space_group": "C2/m", "property": "orbital make-up of the electronic states", "method": {"name": "r²SCAN, with Löwdin's projections of the states", "program": "our DFT code", "known_error": "In our tests on 61 crystals, our DFT code and VASP agreed within 0.05 eV on a centre and 1 point on a share nine times in ten, but another choice of orbitals often changes a share by 10 to 60% of itself, and typically moves a centre by 0.1 eV, or by 0.3 for an early metal's d and 0.7 for a metal's p."}, "notes": ["Our DFT code projects the states on free atoms' orbitals, made orthogonal by Löwdin's method, and our own script averages over energy, so counts and shares are approximate.", "A shell's centre is the mean energy of the middle 80% of its filled states, over all its element's atoms, and its marks are the means around their 10% and 90% points. Its count includes its share of the bonds, so a formally empty shell has one too.", "In our tests against measurement (in arXiv:1505.05245 and arXiv:2007.11150), r²SCAN put the d states of Zn and Cd 1.6 to 3.2 eV too high.", "Energies are from the Fermi level, and states are counted down to −12 eV, or −17 for Zn 3d, Ga 4s and Ga 4p. A shell may have gaps between its marks, so its centre is a mean and needn't be a level. Weight in a distant band can pull a mark far out, and the centre too.", "Densities of states are of both spins, and are converged to about 5%, except beside narrow peaks and in dips. Those at the Fermi level are averaged over about 0.1 eV, so beside a steep edge they take in its tail.", "The rest of the states lies in shells that aren't named, such as most elements' outer s, or in no orbital, as between the atoms. Most metals' empty p shells aren't projected on, so their neighbours' counts and shares take in part of that weight."], "values": {"filled_shells": {"Ag 4d": {"electrons_per_atom": 9.8, "centre_eV": -5.39, "lower_mark_eV": -6.5, "upper_mark_eV": -4.1}, "Zn 3d": {"electrons_per_atom": 10.0, "centre_eV": -7.76, "lower_mark_eV": -8.1, "upper_mark_eV": -7.3}, "Ga 4s": {"electrons_per_atom": 1.3, "centre_eV": -6.0, "lower_mark_eV": -9.9, "upper_mark_eV": -1.2}, "Ga 4p": {"electrons_per_atom": 2.3, "centre_eV": -3.95, "lower_mark_eV": -8.5, "upper_mark_eV": -0.6}}, "states_at_the_fermi_level_per_eV_per_atom": 0.29, "mean_states_per_eV_per_atom_in_ranges_from_the_fermi_level": {"−1.5 to 0 eV": 0.32, "−0.3 to 0 eV": 0.29, "0 to 0.3 eV": 0.28, "0 to 1.5 eV": 0.28}, "shares_at_the_fermi_level_percent": {"Ga 4p": 59, "Ga 4s": 17, "Ag 4d": 7, "Zn 3d": 1, "the rest": 17}, "states_at_the_fermi_level_per_eV_per_atom_of_its_element": {"Ag 4d": 0.057, "Zn 3d": 0.01, "Ga 4s": 0.098, "Ga 4p": 0.34}}, "structure": {"cell": {"a": 5.212, "b": 8.938, "c": 8.799, "beta": 101.57}, "sites": [["Ag", "2a", 0, 0, 0], ["Ag", "2d", 0, 0.5, 0.5], ["Ag", "4g", 0, 0.3347, 0], ["Zn", "4h", 0, 0.1665, 0.5], ["Ga", "4i", 0.2445, 0, 0.7456], ["Ga", "8j", 0.2503, 0.1689, 0.2539]], "relaxed_in": "r²SCAN", "starting_structure": "a calculated one from the Alexandria database"}, "ground_state": {"method": "r²SCAN", "program": "our DFT code", "energy_above_hull_meV_per_atom": 78, "magnetic_order": "none"}, "notes_on_the_results": {"notes": ["Within 1.5 eV of the Fermi level the density of states, per eV and atom and averaged over about 0.1 eV, is highest (0.37) at −1.25 eV. Within 1.5 eV of the Fermi level it is lowest (0.25) at +0.40 eV."]}, "run_times": {"this_property": ["Our DFT code, r²SCAN single point with density of states (12 atoms, 256 k-points, 1,800-point k-mesh for the density of states): 50 s on 16 vCPUs (AMD EPYC)."]}}